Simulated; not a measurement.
{"formula": "ThSF2", "space_group": "Pmmn", "property": "spin–orbit splittings at the band edges", "method": {"name": "r²SCAN with spin–orbit coupling", "program": "dft", "known_error": "In our tests on 11 semiconductors with no atom heavier than tellurium, r²SCAN's split-off energies were typically 5% under the measured ones (in Carrier and Wei, arXiv:cond-mat/0403409), while its gaps are usually too narrow, and its spin splittings have had only one test against measurement (Sakano et al., arXiv:1205.3005)."}, "notes": ["The bands, and so the gap, were made self-consistent with spin–orbit coupling, with no atom moved.", "The crystal has an inversion, which with time reversal keeps every level twofold, so no band's spins are split.", "Coordinates of k are in the reciprocal axes of the conventional cell.", "The remaining notes are on the crystal's structure and ground state.", "The gap of a halide in r²SCAN is typically 25 to 35% too narrow, by our tests."], "values": {"r²SCAN_gap_without_the_coupling_eV": 3.04, "r²SCAN_gap_with_the_coupling_eV": 3.0, "valence_top_at": "Γ", "conduction_bottom_at": "near k = (0.5, 0.27, 0.5)", "valence_spin_splitting_meV": 0, "valence_spin_splitting_coefficient_α_eV_Å": 0, "conduction_spin_splitting_meV": 0, "conduction_spin_splitting_coefficient_α_eV_Å": 0}, "structure": {"origin_choice": 2, "cell": {"a": 4.118, "b": 5.264, "c": 5.999}, "sites": [["Th", "2a", 0.25, 0.25, 0.228], ["S", "2b", 0.25, 0.75, 0.4303], ["F", "4e", 0.25, 0.5157, 0.8924]], "relaxed_in": "r²SCAN", "starting_structure": "a calculated one from the Alexandria database"}, "ground_state": {"method": "r²SCAN", "program": "dft", "energy_above_hull_meV_per_atom": 0, "magnetic_order": "none"}, "notes_on_the_results": {"notes": ["Without the coupling, neither edge is a threefold level that lies clear of the other bands, so no split-off energy is given."]}, "run_times": {"this_property": ["r²SCAN+SOC single point with band energies (8 atoms, 72 k-points, with a search for the band edges over many further k-points): 8 s on 16 vCPUs (Intel Xeon)."]}}